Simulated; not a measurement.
{"formula": "C10H16F6N10O2Si", "space_group": "P-1", "property": "Bader charges", "method": {"name": "r²SCAN+rVV10, with Bader's analysis of the density", "program": "our DFT code", "known_error": "In our tests on over 100 crystals, our DFT code's and VASP's mean charges of an element differed by 0.01 e in the median, and by about 0.3 e at most, in perchlorates, where our DFT code's match a calculation with all the electrons."}, "notes": ["Sites are numbered by element in the order of the structure's list, and are given only where an element's atoms differ by 0.05 e or more.", "A Bader charge is not an oxidation state: in a salt it's usually smaller, and in an alloy it also counts how the atoms share the space.", "Our own script averages the atoms' charges, and gives any maximum of the density on a bond between two like atoms of a non-metal or metalloid to those atoms.", "The remaining notes are on the crystal's structure and ground state.", "In a crystal of molecules, the gap in r²SCAN+rVV10 was typically 35 to 45% narrower than by G₀W₀ in our tests."], "values": {"mean_charges_e": {"Si": 3.41, "C": 1.0, "O": -1.25, "N": -1.33, "H": 0.48, "F": -0.87}, "charges_of_unlike_sites_e": {"C1": 1.22, "C2": 1.03, "C3": 1.17, "C4": 1.06, "C5": 0.51, "N1": -1.32, "N2": -1.35, "N3": -1.26, "N4": -1.36, "N5": -1.36, "H1": 0.52, "H2": 0.16, "H3": 0.53, "H4": 0.55, "H5": 0.63, "H6": 0.21, "H7": 0.57, "H8": 0.64}, "mean_basin_volumes_Å3": {"Si": 2.3, "C": 7.3, "O": 19.5, "N": 15.0, "H": 2.9, "F": 14.5}}, "structure": {"cell": {"a": 5.604, "b": 7.587, "c": 9.96, "alpha": 81.25, "beta": 85.33, "gamma": 73.05}, "sites": [["Si", "1a", 0, 0, 0], ["C", "2i", 0.1831, 0.6906, 0.7436], ["C", "2i", 0.3221, 0.7978, 0.5425], ["C", "2i", 0.3911, 0.45, 0.3223], ["C", "2i", 0.4404, 0.1647, 0.6382], ["C", "2i", 0.4393, 0.3253, 0.4433], ["O", "2i", 0.3669, 0.342, 0.9969], ["N", "2i", 0.128, 0.8099, 0.6334], ["N", "2i", 0.178, 0.5754, 0.2927], ["N", "2i", 0.2925, 0.3004, 0.5578], ["N", "2i", 0.3264, 0.8996, 0.4183], ["N", "2i", 0.4083, 0.5666, 0.7675], ["H", "2i", 0.0293, 0.5958, 0.3619], ["H", "2i", 0.0426, 0.6883, 0.8243], ["H", "2i", 0.1552, 0.6568, 0.2006], ["H", "2i", 0.176, 1.0038, 0.3772], ["H", "2i", 0.2292, 0.2935, 0.9832], ["H", "2i", 0.3881, 0.1068, 0.7386], ["H", "2i", 0.4206, 0.4754, 0.8599], ["H", "2i", 0.5018, 0.2321, 0.0276], ["F", "2i", 0.0378, 0.7654, 0.0401], ["F", "2i", 0.1708, 0.9931, 0.1323], ["F", "2i", 0.2639, 0.9548, 0.8995]], "relaxed_in": "r²SCAN+rVV10", "starting_structure": "a measured one from the Crystallography Open Database"}, "ground_state": {"method": "r²SCAN+rVV10", "program": "our DFT code", "energy_above_hull_meV_per_atom": 103, "magnetic_order": "none"}, "notes_on_the_results": {"notes": ["The remaining notes are on the crystal's structure and ground state.", "Its volume ends 6% smaller than in the measured structure from which it began. The calculation leaves out thermal and zero-point expansion."]}, "run_times": {"this_property": ["Our DFT code, r²SCAN+rVV10 single point with Bader charges (45 atoms, 105 k-points): 33 s on 16 vCPUs (AMD EPYC)."]}}